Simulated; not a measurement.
{"step": "CH3* → CH2* + H*", "face": "NbSi₂(10-12)", "about": "Part of a network of reactions for the thermal atomic layer deposition of NbSi2 on itself. The slab was cut from the crystal at rev-vdW-DF2's lattice (a = 4.810, c = 6.607 Å), and is 7.6 Å thick, with its lowest 52% of atoms held and Si outermost. In rev-vdW-DF2 it had the lowest surface energy, by only 1 to 3%, of 24 endings of 6 low-index faces that aren't polar, each in its smallest cell, at chemical potentials midway between those of the film's equilibria with its two neighbouring solids. In rev-vdW-DF2's tests of this slab with Cl, CO and an adatom, a finer k-mesh than the energies' moved an energy of adsorption by up to 0.006 eV (0.5%), a wider cell (where the site was the same) by 0.01 eV (1.0%), and more held layers by 0.03 eV (2.5%), where the percentages are of those energies' mean size.", "method": "Plane-wave PAW DFT in our DFT code. rev-vdW-DF2 made the structures and vibrations, from starts that learned potentials proposed, and r²SCAN+rVV10, optB88-vdW and RPBE are single points on those structures. optB88-vdW is close kin to rev-vdW-DF2, so their agreement shows little, and RPBE has no dispersion, so it binds large fragments too weakly. A star marks what is adsorbed. Each fragment is alone in its cell on a clean face, where a film that grows is crowded and rough. Energies are electronic, with no zero-point energy unless they say so. The slab is Nb27Si60, with its lowest 45 atoms held, in a cell of 1.53 nm² by 22.5 Å, with a dipole correction. Its k-mesh is 2×2 shifted for structures and 3×3 shifted for energies, which are extrapolated from a Gaussian smearing of 0.2 eV. Each energy had a search for lower electronic states. rev-vdW-DF2's also tested for a magnet, and the other methods have spin only where it found one. Wavenumbers are with the slab held still, so by the reduced mass the stretch of a bond to one of its atoms is too low, by up to about half where that atom is much the lighter. Reactants and products are each at their lowest found, and apart, from runs that aren't among those timed here. Atoms count as bonded within 1.22 times the sum of their covalent radii plus 0.1 Å, and hollows of different stacking aren't told apart.", "search": "The learned potential PET-MAD began 18 scans and 40 guesses with the bonds half made, and refined the lowest, which it also tried at 24 other places. Another learned potential climbed from 32 copies of the lowest tops. DFT tried 4 of the lowest paths, and a lower one may exist. Moves between sites and conformers are taken to be faster than the step. One calculator jumped between all these structures, which is the likely cause of any warning on its trajectory's energy.", "known_errors": ["Against 15 barriers of small molecules on Ru, Rh, Ir and NiAl, derived from measurements (three are those of functionals that match molecular beams, one of them RPBE), the mean absolute error was 0.41 eV (46% of the mean size) in rev-vdW-DF2, 0.50 (55%) in r²SCAN+rVV10, 0.35 (39%) in optB88-vdW and 0.16 (18%) in RPBE. On average rev-vdW-DF2 put the 7 from the gas 0.56 eV (77%) too low, the 5 splittings on the surface 0.29 eV (31%) too low and the 3 recombinations 0.28 eV (22%) too high. In rev-vdW-DF2, 29 differences between them of over 0.2 eV (0.87 on average) were 58% off, and 86% had the right sign. So rev-vdW-DF2 missed our pass mark (0.2 eV and 25%, with differences under 50% off and 85% right in sign). RPBE met it. Trends between faces are barely tested. No measured case had a halogen, a precursor or a large ligand, or was on Mo or a silicide.", "A random 162 steps were searched again on PET-MAD alone, about three times as hard and from another seed. In rev-vdW-DF2 its top was over 0.1 eV lower (about 14% of a typical barrier) in 24, and that much higher in 11. Only 10 of the lower ones were converged saddles that lead to the products, and those were at most 0.5 eV lower.", "As a test of the program alone, VASP made r²SCAN+rVV10 single points on the same structures for 1099 steps of smaller fragments without spin. Its barriers differed from our DFT code's by a mean 0.004 eV (0.6% of their mean size), and by at most 0.03."], "outcome": "The top is a saddle that was converged on DFT's forces, with a negative curvature along its mode. DFT relaxations from its two sides gave the structures before and after it. Those could stop at 0.05 eV/Å, so either may be a shelf and no true minimum.", "top_above_the_reactants_eV": {"rev-vdW-DF2": 0.91, "r²SCAN+rVV10": 0.94, "optB88-vdW": 0.94, "RPBE": 0.93, "range": "0.03 eV, 3% of their mean size (0.03 eV without RPBE)"}, "reaction_energy_eV": {"rev-vdW-DF2": 0.09, "r²SCAN+rVV10": 0.06, "optB88-vdW": 0.11, "RPBE": 0.25, "range": "0.19 eV, 149% of their mean size (0.05 eV without RPBE)", "signs": "agree"}, "rates": {"about": "By transition-state theory, at kT/h over the highest in free energy of the top and the two sides, with no tunnelling, diffusion or count of equivalent paths. Where two fragments meet, a constant is per site, and is to be multiplied by both coverages. The adsorbate's atoms vibrate harmonically on a rigid slab, with imaginary modes and those under 50 cm⁻¹ raised to that, which understates the entropy of what is loosely bound.", "°C": [200, 300, 400], "forward": {"rev-vdW-DF2_zero_point_change_to_the_top_eV": -0.14, "rev-vdW-DF2_prefactor_over_the_top_at_300_°C_per_s": "4.4e+12", "log10_rate_constant_per_s": {"rev-vdW-DF2": [4.4, 5.9, 6.9], "r²SCAN+rVV10": [4.1, 5.6, 6.7], "optB88-vdW": [4.1, 5.6, 6.7], "RPBE": [4.2, 5.7, 6.8], "range": [0.3, 0.3, 0.2], "range_without_RPBE": [0.3, 0.3, 0.2]}}, "backward": {"rev-vdW-DF2_zero_point_change_to_the_top_eV": -0.03, "rev-vdW-DF2_prefactor_over_the_top_at_300_°C_per_s": "1.4e+13", "log10_rate_constant_per_s": {"rev-vdW-DF2": [4.6, 6.1, 7.2], "r²SCAN+rVV10": [4.0, 5.6, 6.8], "optB88-vdW": [4.5, 6.0, 7.1], "RPBE": [6.0, 7.3, 8.2], "range": [2.0, 1.7, 1.4], "range_without_RPBE": [0.6, 0.5, 0.4]}}}, "in_rev-vdW-DF2": {"apart": {"CH3*": "C to 1 Nb and 1 Si; H to 1 Nb", "CH2*": "C to 1 Nb and 2 Si; H to 1 Nb", "H*": "H to 1 Nb and 1 Si"}, "along_the_path": {"before": {"eV_against_the_top_on_the_structures_mesh": -0.77, "parting_C1–H4_Å": 1.13, "bonded": "C to 1 Nb and 1 Si; H to 1 Nb"}, "top": {"eV_against_the_top_on_the_structures_mesh": 0.0, "parting_C1–H4_Å": 1.76, "bonded": "C to 1 Nb and 1 Si; H to 1 Nb and 1 Si"}, "after": {"eV_against_the_top_on_the_structures_mesh": -0.05, "parting_C1–H4_Å": 2.14, "bonded": "C to 1 Nb and 1 Si; H to 1 Nb and 1 Si"}}, "at_the_top": {"bonds_to_the_slab_Å": {"C1–Si(s)": [1.83], "C1–Nb(s)": [2.46], "H4–Si(s)": [1.82], "H4–Nb(s)": [1.89]}, "own_bonds_Å": {"C1–H2": 1.09, "C1–H3": 1.1}, "bader_charge_e": -1.2, "bader_charges_e": {"C1": -1.01, "H2": 0.06, "H3": 0.05, "H4": -0.29}, "work_function_eV": {"clean": 4.98, "with_it": 4.81}, "d_band_centre_of_the_bonded_atoms_when_clean_eV": 0.64, "largest_move_of_a_slab_atom_Å": 0.25, "wavenumbers_cm-1": "666i 195 319 537 631 657 790 914 1321 1442 2996 3077", "structure_Å": "C1 0.00 0.00 1.28; H2 -0.76 -0.25 2.03; H3 0.89 0.46 1.73; H4 -0.32 1.67 0.82; Nb(s) -1.16 0.90 -0.69; Si(s) 0.34 -1.22 -0.04; Si(s) -0.25 3.31 0.05"}}, "run_times": ["a search for a fragment's poses with the learned potential PET-MAD (91 atoms): 229 s on 16 vCPUs (Intel Xeon).", "a search for a step's saddles with the learned potential PET-MAD (91 atoms): 1,028 s on 16 vCPUs (Intel Xeon).", "rev-vdW-DF2 search for a saddle and its ends in our DFT code, with the learned potential PET-MAD choosing the steps, 2 runs (91 atoms): 600 to 833 s each on 16 vCPUs (AMD EPYC, Intel Xeon).", "rev-vdW-DF2 relaxation of a slab in our DFT code (87 atoms): 33 s on 16 vCPUs (AMD EPYC).", "rev-vdW-DF2 single point on a slab in our DFT code, with a search for lower electronic states, 3 runs (87 to 91 atoms): 16 to 179 s each on 16 vCPUs (AMD EPYC).", "r²SCAN+rVV10 single point on a slab in our DFT code, with a search for lower electronic states, 2 runs (87 to 91 atoms): 126 to 134 s each on 16 vCPUs (AMD EPYC).", "optB88-vdW single point on a slab in our DFT code, with a search for lower electronic states, 2 runs (87 to 91 atoms): 36 to 42 s each on 16 vCPUs (AMD EPYC).", "RPBE single point on a slab in our DFT code, with a search for lower electronic states, 2 runs (87 to 91 atoms): 29 to 31 s each on 16 vCPUs (AMD EPYC).", "searches for saddles and their ends with a learned potential, and not DFT (91 atoms): 15 s on one shared H100.", "rev-vdW-DF2 force constants of an adsorbate by finite differences in our DFT code (91 atoms): 540 s on 16 vCPUs (Intel Xeon)."]}